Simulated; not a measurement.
{"formula": "Ag3PSe4", "space_group": "Pmn2_1", "property": "self-trapping of a carrier as a small polaron", "of": {"carrier": "hole"}, "method": {"name": "r²SCAN supercell at one k-point, searched from several distortions in PBEsol, with the carrier's self-interaction avoided by taking its energy from an orbital of the distorted, neutral cell and its forces from a run with a twentieth of it", "program": "VASP 6.6.1, with our DFT code for the permittivities", "known_error": "In 34 cases in oxides and halides, of which only three were free holes, it agreed with measurement on whether a carrier traps itself."}, "notes": ["A starting distortion around a single atom was calculated for Se and Ag, and for no other element. A lower state may have been missed, since the starting structures covered two of the three sites of Se.", "Only a few of the crystal's bonds and sites were distorted, so a trap elsewhere isn't ruled out.", "The remaining notes are on the crystal's structure and ground state.", "r²SCAN puts Cu's and Ag's filled d levels too high, so such a compound's gap is typically 0.6 to 1.1 eV too narrow, and can close."], "caution": "The crystal's structure or ground state is in some doubt; see the notes after the results.", "structure": {"cell": {"a": 7.959, "b": 7.343, "c": 6.674}, "sites": [["Ag", "2a", 0, 0.1622, 0], ["Ag", "4b", 0.2045, 0.2793, 0.3778], ["P", "2a", 0, 0.7984, 0.4077], ["Se", "2a", 0, 0.0645, 0.5694], ["Se", "2a", 0, 0.8105, 0.0744], ["Se", "4b", 0.2252, 0.6372, 0.5032]], "relaxed_in": "r²SCAN", "starting_structure": "a calculated one from the Materials Project"}, "values": {"trapping_energy_eV": 0.0}, "ground_state": {"method": "r²SCAN", "program": "our DFT code", "energy_above_hull_meV_per_atom": 2, "magnetic_order": "none"}, "notes_on_the_results": {"notes": ["The supercell has 48 atoms, and its images lie 9.9 Å apart. In that cell, at one mean-value k-point, away from Γ, VASP relaxed six starting distortions with PBEsol, in which none bound the hole, and then the likeliest of them with r²SCAN. In r²SCAN, at that k-point, the undistorted cell's highest filled orbital is 62% on Se and 38% on Ag, counting only what lies within spheres about the atoms.", "No self-trapped hole was found. From the likeliest starting structure it spread too far to count as localised in both functionals, even when the forces that it exerts on the atoms were artificially increased. So the trapping energy is given as 0. A large polaron, wider than the cell, isn't ruled out.", "The remaining notes are on the crystal's structure and ground state.", "The crystal's relaxation moved far from the starting structure."]}, "run_times": {"this_property": ["Our DFT code, r²SCAN single point (16 atoms, 36 k-points): 24 s on 4 vCPUs (AMD EPYC).", "Our DFT code, r²SCAN DFPT Γ-point phonons, permittivity and Born charges with their ground state (16 atoms, 72 k-points, 252-point k-mesh for the density and further k-points of its own for the field's response): 6.7 min on 16 vCPUs (Intel Xeon).", "pydefect, finite-size charge corrections: 2 s on 4 vCPUs (AMD EPYC)."]}}